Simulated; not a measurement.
{"formula": "WMoS4", "space_group": "P-3m1", "property": "point defect", "of": {"defect": "Nb on W's site"}, "method": {"name": "HSE06 supercell at one k-point, with the atoms held where r²SCAN+rVV10 left them after a search in PBEsol, and corrected for its size", "program": "VASP 6.6.1, with our DFT code for the band gap and the permittivities, and pydefect 0.10.1 for the correction", "known_error": "Only two deep acceptors' levels were checked, which were 0.06 and 0.13 eV deeper than measured."}, "notes": ["Charges from +1 to −1 were calculated, in a supercell of 108 atoms whose images lie 9.5 Å apart. There, at one mean-value k-point, away from Γ, VASP relaxed eight defect structures with PBEsol, and then, with r²SCAN+rVV10, the best at each charge that the defect held. A relaxation stops, often at its first step in the second functional, once it is predicted to gain under 4 meV more in the first or 8 meV in the second, and that gain is counted. One that runs out of steps may have up to 50 meV left. The size correction (after Kumagai and Oba) uses a static permittivity of 5.6 to 14.0 by axis.", "Where Nb has a partly filled d or f shell, its levels are less sure, since its structures and spins are r²SCAN's, and a hybrid too can misplace such a shell.", "Only the nearest neighbours are listed, so longer bonds may be left out."], "caution": "Some of these results are doubtful; see the notes after them.", "structure": {"cell": {"a": 3.172, "c": 24.925}, "sites": [["W", "2d", "1/3", "2/3", 0.1253], ["Mo", "2d", "1/3", "2/3", 0.6247], ["S", "2d", "1/3", "2/3", 0.3128], ["S", "2d", "1/3", "2/3", 0.4377], ["S", "2d", "1/3", "2/3", 0.8121], ["S", "2d", "1/3", "2/3", 0.9374]], "relaxed_in": "r²SCAN+rVV10", "starting_structure": "a calculated one from the Alexandria database"}, "values": {"host_band_gap_eV": 1.35, "stable_charges": [0, -1], "further_charges_may_be_stable": true, "transition_levels": [{"charges": "0/-1", "above_valence_band_eV": null, "below_conduction_band_eV": null}]}, "ground_state": {"method": "r²SCAN+rVV10", "program": "our DFT code", "energy_above_hull_meV_per_atom": 0, "magnetic_order": "none"}, "notes_on_the_results": {"notes": ["VASP then ran HSE06 on three of the defect's structures and on the perfect cell, with the atoms held. Those are the states that were stable in r²SCAN or might become so, and the hybrid hasn't tested any other charge. The valence-band top is the perfect cell's highest level, moved by r²SCAN's step from its k-point to the true top, and the gap of 1.3 eV is HSE06's by our DFT code. These values leave out spin–orbit coupling, which narrows the ground state's gap by 0.02 eV.", "A carrier is widely spread in the hybrid. In so small a cell its exchange with itself and the size correction then make its level too deep, so that isn't settled. In our tests such acceptors came out 0.15 to 0.35 eV deeper than measured.", "A charge of +1 isn't counted, since its last carriers are probably the band's own, which only so small a cell holds near the defect.", "As the Fermi level rises through the gap, the defect's charge seems to go from +1 to 0, then −1. (+1/0) isn't settled, and came out 0.02 eV above the valence-band top and 1.32 eV below the conduction-band bottom. (0/−1) isn't settled, and came out 0.27 eV above the valence-band top and 1.08 eV below the conduction-band bottom.", "Counting from the valence-band top, the study from r²SCAN+rVV10's energies, in the same gap, has (0/−1) shallow, about 0.097 eV from the valence-band top by a hydrogen-like model.", "At a charge of +1, it has 6 S at 2.45 Å, where W had 6 S at 2.41 Å. At a charge of 0, with one unpaired electron, it has 6 S at 2.45 Å, where W had 6 S at 2.41 Å. At a charge of −1, it has 6 S at 2.45 Å, where W had 6 S at 2.41 Å.", "At a charge of +1 a carrier has a wide orbital, which in so small a cell gains up to 0.07 eV too much by exchange with itself, so it may be bound that much less.", "The remaining notes are on the crystal's structure and ground state.", "The crystal's relaxation moved far from the starting structure.", "At its size, the gap in r²SCAN+rVV10 is typically 20 to 40% too narrow, by our tests, and can be under half the real one."]}, "run_times": {"this_property": ["Our DFT code, r²SCAN single point, 2 runs (12 atoms): 4 s (49 k-points) and 21 s (225 k-points) on 4 vCPUs.", "Our DFT code, r²SCAN single point with band energies (12 atoms, 144 k-points, bands at 122 k-points): 8 s on 16 vCPUs (AMD EPYC).", "Our DFT code, r²SCAN single point with band energies, 3 runs (12 atoms, 144 k-points): from 6 s (bands at 21 k-points) to 20 s (bands at 17 k-points) on 4 vCPUs, summing to 34 s.", "Our DFT code, HSE06 single point with band energies (12 atoms, 144 k-points, bands at 1 k-point): 1.9 min on 16 vCPUs (AMD EPYC).", "Our DFT code, HSE06 single point (12 atoms, 144 k-points): 61 s on 16 vCPUs (AMD EPYC).", "Our DFT code, r²SCAN DFPT Γ-point phonons, permittivity and Born charges with their ground state (12 atoms, 144 k-points, further k-points of its own for the field's response): 44 s on 16 vCPUs (AMD EPYC).", "pydefect, finite-size charge corrections, 10 runs: 2 to 3 s each on 4 vCPUs (Intel Xeon), summing to 23 s.", "Its runs, timed or not, include those on the perfect crystal, and the semilocal search for the defect's structures."]}}